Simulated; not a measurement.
{"formula": "CsRbGa2H8", "space_group": "R-3m", "property": "Bader charges", "method": {"name": "r²SCAN, with Bader's analysis of the density", "program": "our DFT code", "known_error": "In our tests on over 100 crystals, our DFT code's and VASP's mean charges of an element differed by 0.01 e in the median, and by about 0.3 e at most, in perchlorates, where our DFT code's match a calculation with all the electrons."}, "notes": ["A Bader charge is not an oxidation state: in a salt it's usually smaller, and in an alloy it also counts how the atoms share the space.", "Our own script averages the atoms' charges, and gives any maximum of the density on a bond between two like atoms of a non-metal or metalloid to those atoms.", "The remaining notes are on the crystal's structure and ground state.", "The gap in r²SCAN is typically 20 to 30% too narrow, by our tests."], "values": {"mean_charges_e": {"Cs": 0.84, "Rb": 0.87, "Ga": 1.02, "H": -0.47}, "mean_basin_volumes_Å3": {"Cs": 39.2, "Rb": 30.4, "Ga": 18.1, "H": 13.8}}, "structure": {"cell": {"a": 5.531, "c": 25.544}, "sites": [["Cs", "3a", 0, 0, 0], ["Rb", "3b", 0, 0, 0.5], ["Ga", "6c", 0, 0, 0.2478], ["H", "6c", 0, 0, 0.3102], ["H", "18h", 0.1562, 0.8438, 0.7725]], "relaxed_in": "r²SCAN", "starting_structure": "a calculated one from the Alexandria database"}, "ground_state": {"method": "r²SCAN", "program": "our DFT code", "energy_above_hull_meV_per_atom": 10, "magnetic_order": "none"}, "notes_on_the_results": {"notes": ["The basins leave out 4% of the cell, where the density is under 0.001 electrons per bohr³."]}, "run_times": {"this_property": ["Our DFT code, r²SCAN single point with Bader charges (12 atoms, 196 k-points): 5 s on 4 vCPUs (AMD EPYC)."]}}